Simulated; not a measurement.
{"formula": "La2RuAgIn", "space_group": "P2_1/m", "property": "plasma frequency and Fermi velocity", "method": {"name": "r²SCAN", "program": "The DFT code and BoltzTraP2 26.3.1", "known_error": "In our tests on 28 metals, its plasma frequencies missed the measured ones by 13% in the median and were mostly too high, most of all in the magnets Fe and FeSn, at 1.7 and 2.6 times the measured."}, "notes": ["BoltzTraP2 interpolated the bands from 1650 irreducible k-points. The sums over the Fermi surface are at 300 K, without spin–orbit coupling. The plasma frequency is Drude's, unscreened. All electrons are taken to have one mean free path λ, which isn't calculated. Correlations that make electrons heavier are left out."], "structure": {"cell": {"a": 7.954, "b": 4.176, "c": 8.378, "beta": 109.69}, "sites": [["La", "2e", 0.0345, 0.25, 0.2384], ["La", "2e", 0.6523, 0.25, 0.382], ["Ru", "2e", 0.1127, 0.25, 0.6301], ["Ag", "2e", 0.6702, 0.25, 0.8082], ["In", "2e", 0.3397, 0.25, 0.9555]], "relaxed_in": "r²SCAN", "starting_structure": "a calculated one from the Alexandria database"}, "values": {"plasma_frequency_eV": 2.6, "rms_fermi_velocity_1e5_m_per_s": 3.42, "resistivity_times_mean_free_path_1e-16_ohm_m2": 26.4, "lowest_plasma_frequency_eV": 2.34, "highest_plasma_frequency_eV": 2.74, "resistivity_times_mean_free_path_along_best_axis_1e-16_ohm_m2": 24.0, "resistivity_times_mean_free_path_along_worst_axis_1e-16_ohm_m2": 31.3}, "ground_state": {"method": "r²SCAN", "program": "dft", "energy_above_hull_meV_per_atom": 44, "magnetic_order": "none"}, "notes_on_the_results": {"notes": ["The plasma frequency is 2.74 eV at 9° from [10−1], 2.71 along b and 2.34 at 6° from [101], with a root mean square of 2.60. On their own k-mesh, these sums have 0.58 states per eV and atom at the Fermi level.", "The resistivity times λ is 24.0 × 10⁻¹⁶ Ω m² at 11° from [10−1], 25.1 along b and 31.3 at 8° from [101], with a harmonic mean of 26.4."]}, "run_times": {"this_property": ["r²SCAN single point with band energies, 8 runs (10 atoms, 180 k-points): from 13 s (bands at 88 k-points) to 40 s (bands at 825 k-points) on 16 vCPUs (AMD EPYC), summing to 4.3 min.", "BoltzTraP2, band interpolation and Boltzmann transport, 4 runs (10 atoms, 7 bands): from 3 s (88 irreducible k-points) to 11 s (1,650 irreducible k-points) on 4 vCPUs (Intel Xeon), summing to 20 s.", "Together these used 70 vCPU-minutes."]}}